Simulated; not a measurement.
{"formula": "Pd4SnSb", "space_group": "Pnma", "property": "Bader charges", "method": {"name": "r²SCAN, with Bader's analysis of the density", "program": "our DFT code", "known_error": "In our tests on over 100 crystals, our DFT code's and VASP's mean charges of an element differed by 0.01 e in the median, and by about 0.3 e at most, in perchlorates, where our DFT code's match a calculation with all the electrons."}, "notes": ["Sites are numbered by element in the order of the structure's list, and are given only where an element's atoms differ by 0.05 e or more.", "A Bader charge is not an oxidation state: in a salt it's usually smaller, and in an alloy it also counts how the atoms share the space.", "Our own script averages the atoms' charges, and gives any maximum of the density on a bond between two like atoms of a non-metal or metalloid to those atoms.", "Electrons between the atoms, as in an electride, count as an atom's unless the density has a maximum there.", "The values leave out spin–orbit coupling."], "structure": {"cell": {"a": 7.403, "b": 3.228, "c": 17.241}, "sites": [["Pd", "4c", 0.0508, 0.25, 0.0665], ["Pd", "4c", 0.0575, 0.25, 0.7972], ["Pd", "4c", 0.1098, 0.25, 0.3297], ["Pd", "4c", 0.1136, 0.25, 0.5604], ["Sn", "4c", 0.2572, 0.25, 0.1898], ["Sb", "4c", 0.2483, 0.25, 0.9384]], "relaxed_in": "r²SCAN", "starting_structure": "a calculated one from the Alexandria database"}, "values": {"mean_charges_e": {"Pd": -0.3, "Sn": 0.67, "Sb": 0.51}, "charges_of_unlike_sites_e": {"Pd1": -0.3, "Pd2": -0.31, "Pd3": -0.33, "Pd4": -0.25}, "mean_basin_volumes_Å3": {"Pd": 17.2, "Sn": 16.7, "Sb": 17.5}}, "ground_state": {"method": "r²SCAN", "program": "our DFT code", "energy_above_hull_meV_per_atom": 13, "magnetic_order": "none"}, "run_times": {"this_property": ["Our DFT code, r²SCAN single point with Bader charges (24 atoms, 220 k-points): 54 s on 16 vCPUs (Intel Xeon)."]}}